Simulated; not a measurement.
{"formula": "RbPSe6", "space_group": "Pca2_1", "property": "relaxed structure and ground state", "method": {"name": "B3LYP", "program": "dft", "in_general": "The crystal is relaxed with density functional theory in a plane-wave PAW code, using B3LYP, a hybrid functional that was fitted to molecules, with a fifth of exact exchange, with spin. DFT starts from a learned potential's guess (PET-MAD or PET-OMat) where that lies near the starting structure, and from the starting structure too where the guess goes far. A few collinear magnetic orders are tried wherever a moment survives, and the relaxation keeps the starting symmetry unless such an order lowers it. All this is at 0 K, for perfectly ordered crystals, without zero-point energy, spin–orbit coupling, a Hubbard U or long-range dispersion forces. Here r²SCAN relaxes each crystal first and searches its magnetic orders. B3LYP then relaxes it again on a coarser k-mesh, and its energy is corrected to the usual mesh by the change that r²SCAN shows between the two. In HSE06, where we tested it, that leaves an error of about 2 meV per atom in an insulator, and up to 20 in a metal. Where both functionals give a crystal no moments and a gap of over 0.15 eV, and r²SCAN shows that the coarser mesh displaces its structure, that is corrected in the same way."}, "values": {"volume_Å3_per_atom": 37.3, "density_g_per_cm3": 3.28, "formation_energy_eV_per_atom": -0.384, "band_gap_eV": 2.95, "least_direct_gap_eV": 2.95, "magnetic_order": "none"}, "structure": {"cell": {"a": 12.573, "b": 7.451, "c": 12.741}, "sites": [["Rb", "4a", 0.1139, 0.1346, 0], ["P", "4a", 0.163, 0.8059, 0.3313], ["Se", "4a", 0.0829, 0.7067, 0.1756], ["Se", "4a", 0.099, 0.2514, 0.7116], ["Se", "4a", 0.1262, 0.0839, 0.3605], ["Se", "4a", 0.1389, 0.9615, 0.6388], ["Se", "4a", 0.1443, 0.6135, 0.4561], ["Se", "4a", 0.1617, 0.7639, 0.7835]], "relaxed_in": "B3LYP", "starting_structure": "a measured one from the Crystallography Open Database", "before_relaxation": {"space_group": "Pca2_1", "cell": {"a": 11.776, "b": 6.858, "c": 11.46}, "sites": [["Rb", "4a", 0.1322, 0.19, 0], ["P", "4a", 0.166, 0.7753, 0.3067], ["Se", "4a", 0.0851, 0.679, 0.1334], ["Se", "4a", 0.103, 0.256, 0.6888], ["Se", "4a", 0.126, 0.0779, 0.3351], ["Se", "4a", 0.1291, 0.9362, 0.6114], ["Se", "4a", 0.1344, 0.5654, 0.4426], ["Se", "4a", 0.1461, 0.7378, 0.7781]]}}, "measured": ["Measured at an unlisted temperature: a = 11.776 Å, b = 6.858 Å and c = 11.460 Å (Chung et al., Inorganic Chemistry, 2004; COD 4310931). The relaxed volume is 29.0% larger. In the measured cell, the relaxed fractional coordinates put the farthest atom 0.49 Å from its measured place."], "notes_on_the_results": {"notes": ["Relaxed RbPSe₆: space group Pca2_1, 32 atoms in the primitive cell, 37.30 Å³ per atom, 3.28 g/cm³", "Neighbours: Rb has 8 Se at 3.71 to 3.95 Å [3 more Se at 4.59 to 4.72 Å]. P has 4 Se (2 at 2.15, 1 at 2.31 and 1 at 2.35 Å). Se1 and Se6 have 1 P at 2.31 to 2.35 Å, 1 Se at 2.35 to 2.38 Å (P–Se–Se 102 to 104°) and 1 Rb at 3.91 to 3.95 Å. Se2 has 2 Se at 2.35 and 2.40 Å (104° apart) and 1 Rb at 3.78 Å. Se3 has 1 P at 2.15 Å and 2 Rb at 3.74 and 3.86 Å. Se4 has 2 Se at 2.38 and 2.40 Å (106° apart) and 2 Rb at 3.71 and 3.80 Å. Se5 has 1 P at 2.15 Å and 1 Rb at 3.79 Å. The shortest Rb–P distance is 4.12 Å.", "The strongest bonds, judged by their lengths, form layers, and the shortest contact between those is Se–Se at 4.01 Å.", "Formation energy: −0.384 eV per atom, from bcc Rb (space group Im-3m), black P (space group Cmce; measured enthalpies usually start from red P or else from white P, which lies higher) and trigonal Se (space group P3_121).", "Magnetism: no moments.", "r²SCAN had relaxed the crystal to 30.61 Å³ per atom.", "Band gap (B3LYP): 2.95 eV, direct, at Γ. On this structure r²SCAN's gap is 2.00 eV, and direct."]}, "run_times": {"this_calculation": ["The learned potential PET-MAD, first guess at the structure, which DFT may not use (32 atoms): 13 s on 4 vCPUs (AMD EPYC).", "r²SCAN single point, 2 runs (32 atoms): 26 s (12 k-points, spin-polarised) and 55 s (45 k-points) on 16 vCPUs.", "r²SCAN single point (32 atoms, 8 k-points): 18 s on 4 vCPUs (AMD EPYC).", "r²SCAN relaxation, 2 runs (32 atoms): 38 s (54 k-points, 2 steps) and 99 s (12 k-points, 12 steps) on 16 vCPUs (AMD EPYC).", "B3LYP relaxation, 2 runs (32 atoms, 8 k-points): 93 s (2 steps) and 4.7 min (13 steps) on 32 vCPUs (AMD EPYC).", "r²SCAN single point with band energies, 2 runs (32 atoms, 12 k-points): 34 s (bands at 14 k-points) and 61 s (bands at 47 k-points) on 16 vCPUs.", "B3LYP single point (32 atoms, 4 k-points): 27 s on 32 vCPUs (AMD EPYC).", "Together these used 5.0 vCPU-hours."]}}